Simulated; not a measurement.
{"formula": "BaGd2ZnO5", "space_group": "Pnma", "property": "the electronic and static permittivities, Born charges and optical vibrations at Γ", "method": {"name": "the dielectric response, starting from the crystal as relaxed in PBE+D3", "program": "our DFT code", "run_in": "PBE+D3", "as_run": ["Our DFT code calculated the response to a field and the vibrations at Γ by perturbation theory in PBE+D3, for the relaxed crystal, in its magnetic order."], "by_quantity": ["birefringence: PBE+D3, of the electrons alone, at long wavelengths; in size", "refractive index: PBE+D3, of the electrons alone, at long wavelengths"], "in_general": "Perturbation theory gives the electronic permittivity and, except in most magnets, the Born charges. Where it can't take the ground state's functional, another stands in. Harmonic vibrations give the ions' part. Against measurements, r²SCAN's electronic permittivity was typically 5% off (HSE06's 2%), at worst 31% high or 66% low, and the top frequency 3%. Across 120 crystals, r²SCAN's static permittivity was typically 4% off below 20, and 21% above. Our DFT code gives the electrons' response and force constants. A repeat uses VASP. Our own scripts take slopes where runs give only forces or Berry phases, impose symmetry and sum rules, find the modes, and apply Gonze and Lee's formulas."}, "notes": ["Our DFT code calculated the response to a field and the vibrations at Γ by perturbation theory in PBE+D3, for the relaxed crystal, in its magnetic order."], "values": {"electronic_permittivity": 4.83, "static_permittivity": 23.8, "refractive_index": 2.198, "birefringence": 0.033, "lowest_optical_vibration_at_Γ_in_cm⁻¹": 48, "highest_vibration_at_Γ_without_the_longitudinal_shift_in_cm⁻¹": 577, "highest_vibration_at_Γ_with_the_longitudinal_shift_in_cm⁻¹": 578}, "structure": {"cell": {"a": 12.457, "b": 5.762, "c": 7.147}, "sites": [["Ba", "4c", 0.0997, 0.25, 0.0772], ["Gd", "4c", 0.2074, 0.25, 0.6189], ["Gd", "4c", 0.4255, 0.25, 0.8987], ["Zn", "4c", 0.3496, 0.25, 0.3082], ["O", "4c", 0.4017, 0.25, 0.5705], ["O", "8d", 0.0649, 0.504, 0.6678], ["O", "8d", 0.2242, 0.0029, 0.3554]], "relaxed_in": "PBE+D3", "starting_structure": "a measured one from the Crystallography Open Database"}, "notes_on_the_results": {"notes": ["Electronic permittivity ε∞, with the ions held: 4.91 along a, 4.82 along b and 4.76 along c, with a mean of 4.83. Well below the gap and above the vibrations, the mean gives a refractive index of 2.198, and the birefringence is 0.033.", "Born charges in e, as means over directions, with their range over an element's sites: Ba +2.84, Gd +3.86 to +3.95, Zn +2.13, O −2.59 to −2.52.", "Static permittivity, with the ions free and the cell held: 22.2 along a, 27.3 along b and 22.1 along c, with a mean of 23.8. Of the 19.0 that the ions add to the mean, 2.33 comes from the vibration at 277 cm⁻¹ (kinetic energy 79% O and 15% Zn), 2.18 from that at 196 cm⁻¹ (88% O) and 1.91 from that at 249 cm⁻¹ (71% O, 16% Gd and 12% Zn). The lowest vibration that adds 0.1 or more is at 65 cm⁻¹ (73% Ba and 23% Gd), and adds 0.36. The polar vibrations' mean frequency, weighted by what each adds and taken over inverse squares, is 133 cm⁻¹.", "Optical vibrations at Γ, without the longitudinal shift, run from 48 to 577 cm⁻¹, and number 105. The lowest one's kinetic energy is 50% Gd, 26% O and 16% Ba, and the highest one's 99% O. With the field that a long polar wave brings, the highest frequency in any direction is 578 cm⁻¹."]}, "run_times": {"this_calculation": ["Our DFT code, PBE+D3 DFPT Γ-point phonons, permittivity and Born charges with their ground state (36 atoms, 36 k-points, 144-point k-mesh for the field's response in a reduced basis, spin-polarised): 88 min on 16 vCPUs (Intel Xeon)."]}}